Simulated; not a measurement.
{"formula": "NaAsS2", "space_group": "P2_1/c", "property": "a U for most anions' p and metals' d shells, and the gap", "method": {"name": "ACBN0, starting from the crystal as relaxed in r²SCAN", "program": "Octopus 16.4; Quantum ESPRESSO 7.5", "run_in": "PBEsol+U by ACBN0", "as_run": ["Octopus calculated a U, less its J, for each shell below, from its own orbitals and occupations by ACBN0, self-consistently in PBEsol, without spin or spin–orbit coupling and with no atom moved."], "by_quantity": ["band gap: PBEsol with ACBN0's U's"], "in_general": "ACBN0 gives most anions' p shells and most metals' filled or filling d shells a U, from their Hartree–Fock energy, self-consistently in PBEsol without spin–orbit coupling. Its orbitals aren't orthogonalised, which can change gaps by 1 eV. A magnet starts from its ground state's order, and its orbitals' states aren't searched. On 67 crystals, four magnetic, our tests missed measured gaps by 0.5 eV on average, and by up to 2.4. Octopus calculates the U's and the bands, and Quantum ESPRESSO checks the gap with the same U's. Our own scripts read the gaps from them."}, "notes": ["Octopus calculated a U, less its J, for each shell below, from its own orbitals and occupations by ACBN0, self-consistently in PBEsol, without spin or spin–orbit coupling and with no atom moved.", "The band edges were sought on the k-mesh, and at the ground state's own edges and nearest valleys."], "structure": {"cell": {"a": 5.855, "b": 11.526, "c": 5.608, "beta": 90.65}, "sites": [["Na", "4e", -0.0013, 0.1248, 0.2631], ["As", "4e", 0.4423, 0.1444, 0.7499], ["S", "4e", 0.0725, 0.1258, 0.7644], ["S", "4e", 0.4942, 0.6606, 0.1605]], "relaxed_in": "r²SCAN", "starting_structure": "a measured one from the Crystallography Open Database"}, "values": {"band_gap_by_ACBN0_in_eV": 1.64, "mean_U_of_the_most_electronegative_anion's_p_shell_by_ACBN0_in_eV": 3.8}, "notes_on_the_results": {"notes": ["Hubbard U: As 4p 0.65, S1 3p 3.83 and S2 3p 3.68 eV. No other shell gets one. A state counts towards a U by its share on that shell, so the U is smaller, often by half, where the shell's band mixes with another.", "Band gap: those U's give 1.64 eV (Quantum ESPRESSO, which checks it, gives 1.64 eV). It is direct. In plain PBEsol, on the same structure, the gap is 1.32 eV."]}, "run_times": {"this_calculation": ["Octopus, PBEsol ACBN0 self-consistent DFT+U ground state with a second run without U (16 atoms, 32 k-points, 34×36×68 real-space grid): 28 min on 16 vCPUs (AMD EPYC)."]}}